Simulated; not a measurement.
{"formula": "La2Ni3IrSb4", "space_group": "P-4m2", "property": "plasma frequency and Fermi velocity", "method": {"name": "r²SCAN", "program": "The DFT code and BoltzTraP2 26.3.1", "known_error": "In our tests on 28 metals, its plasma frequencies missed the measured ones by 13% in the median and were mostly too high, most of all in the magnets Fe and FeSn, at 1.7 and 2.6 times the measured."}, "notes": ["BoltzTraP2 interpolated the bands from 11634 irreducible k-points. The sums over the Fermi surface are at 300 K, without spin–orbit coupling. The plasma frequency is Drude's, unscreened. All electrons are taken to have one mean free path λ, which isn't calculated. Correlations that make electrons heavier are left out."], "structure": {"cell": {"a": 4.53, "c": 10.081}, "sites": [["La", "2g", 0, 0.5, 0.2422], ["Ni", "1a", 0, 0, 0], ["Ni", "2g", 0, 0.5, 0.6176], ["Ir", "1b", 0.5, 0.5, 0], ["Sb", "1c", 0.5, 0.5, 0.5], ["Sb", "1d", 0, 0, 0.5], ["Sb", "2g", 0, 0.5, 0.8673]], "relaxed_in": "r²SCAN", "starting_structure": "a calculated one from the Alexandria database"}, "values": {"plasma_frequency_eV": 3.4, "rms_fermi_velocity_1e5_m_per_s": 4.4, "resistivity_times_mean_free_path_1e-16_ohm_m2": 20.7, "lowest_plasma_frequency_eV": 2.83, "highest_plasma_frequency_eV": 3.65, "resistivity_times_mean_free_path_along_best_axis_1e-16_ohm_m2": 17.2, "resistivity_times_mean_free_path_along_worst_axis_1e-16_ohm_m2": 35.1}, "ground_state": {"method": "r²SCAN", "program": "dft", "energy_above_hull_meV_per_atom": 33, "magnetic_order": "none"}, "notes_on_the_results": {"notes": ["The plasma frequency is 3.65 eV in the ab plane and 2.83 along c, with a root mean square of 3.40. On their own k-mesh, these sums have 0.47 states per eV and atom at the Fermi level.", "The resistivity times λ is 17.2 × 10⁻¹⁶ Ω m² in the ab plane and 35.1 along c, with a harmonic mean of 20.7."]}, "run_times": {"this_property": ["r²SCAN single point with band energies (10 atoms, 216 k-points, bands at 50 k-points): 34 s on 4 vCPUs (AMD EPYC).", "r²SCAN single point with band energies, 24 runs (10 atoms, 216 k-points): from 15 s (bands at 105 k-points) to 78 s (bands at 1,292 k-points) on 16 vCPUs (AMD EPYC), summing to 21 min.", "BoltzTraP2, band interpolation and Boltzmann transport, 5 runs (10 atoms): from 3 s (6 bands, 50 irreducible k-points) to 21 s (6 bands, 1,617 irreducible k-points) on 4 vCPUs (AMD EPYC), summing to 38 s.", "BoltzTraP2, band interpolation and Boltzmann transport, 2 runs (10 atoms, 7 bands): 81 s (4,200 irreducible k-points) and 15 min (11,634 irreducible k-points) on 32 vCPUs (AMD EPYC).", "Together these used 15 vCPU-hours."]}}